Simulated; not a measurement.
{"formula": "C11H11ClO3", "space_group": "P2_1", "property": "refractive index and optical absorption", "method": {"name": "r²SCAN+rVV10 by independent particles, moved to HSE06's gap, without excitons, local fields, phonons or spin–orbit coupling", "program": "dft", "known_error": "In our tests on three crystals of molecules or rare-gas atoms the refractive index was 6 to 9% too high, partly because their relaxed cells are denser than the measured ones."}, "notes": ["Local fields, which are strong in a molecule or a molecular ion, would lower the index most along its bonds, and can halve the birefringence, though they hardly changed a carbonate's.", "The onsets rest on HSE06's gap, which is too narrow in such crystals, and leave out excitons, which lower a real edge and so take back much of that error, or reverse it. In our two tests, that gap lay 0.3 and 0.4 eV above the measured edge of absorption.", "Coordinates of k are in the reciprocal axes of the conventional cell.", "The remaining notes are on the crystal's structure and ground state.", "In a crystal of molecules, the gap in r²SCAN+rVV10 was typically 35 to 45% narrower than by G₀W₀ in our tests."], "values": {"refractive_index_at_long_wavelengths": 1.84, "electronic_permittivity": 3.47, "refractive_index_at_589_nm": 1.98, "refractive_index_at_589_nm_by_polarisation": {"at 19° from a": 1.62, "along b": 1.71, "at 17° from c": 2.61}, "birefringence_at_long_wavelengths": 0.653, "birefringence_at_589_nm": 0.995, "abbe_number": 6.0, "onset_of_direct_absorption_at_1_per_μm_eV": 3.15, "onset_above_band_gap_eV": 0.07, "onset_of_direct_absorption_at_10_per_μm_eV": 3.16, "direct_absorption_at_589_nm_per_μm": 0, "efficiency_of_an_ideal_solar_cell_0.5_μm_thick_by_direct_absorption_percent": 2.4}, "structure": {"cell": {"a": 7.207, "b": 5.566, "c": 12.796, "beta": 92.04}, "sites": [["C", "2a", 0.0538, -0.0034, 0.2915], ["C", "2a", 0.1591, 0.1998, 0.2995], ["C", "2a", 0.1506, 0.0706, 0.1328], ["C", "2a", 0.1625, 1, 0.0262], ["C", "2a", 0.2214, 0.2486, 0.1978], ["C", "2a", 0.2431, 0.12, 0.9468], ["C", "2a", 0.2505, 0.9924, 0.8491], ["C", "2a", 0.2552, 0.9056, 0.5908], ["C", "2a", 0.269, 0.6953, 0.5195], ["C", "2a", 0.3234, 0.3655, 0.9624], ["C", "2a", 0.3423, 0.0358, 0.7617], ["H", "2a", 0.0227, 0.3907, 0.6541], ["H", "2a", 0.1008, 0.8257, 0.0095], ["H", "2a", 0.1892, 0.3002, 0.3702], ["H", "2a", 0.1288, 0.646, 0.4923], ["H", "2a", 0.1732, 0.8249, 0.845], ["H", "2a", 0.3102, 0.3941, 0.176], ["H", "2a", 0.2447, 0.4645, 0.0195], ["H", "2a", 0.3214, 0.4679, 0.8901], ["H", "2a", 0.3366, 0.543, 0.558], ["H", "2a", 0.3446, 0.7497, 0.4509], ["H", "2a", 0.4679, 0.3574, 0.9917], ["O", "2a", 0.0471, 0.9161, 0.1917], ["O", "2a", 0.178, 0.0932, 0.5711], ["O", "2a", 0.3439, 0.8607, 0.6852], ["Cl", "2a", 0.4872, 0.2744, 0.7376]], "relaxed_in": "r²SCAN+rVV10", "starting_structure": "a measured one from the Crystallography Open Database"}, "ground_state": {"method": "r²SCAN+rVV10", "program": "dft", "energy_above_hull_meV_per_atom": 273, "magnetic_order": "none"}, "notes_on_the_results": {"notes": ["Every transition is moved up by 0.66 eV, which makes the least direct gap 3.15 eV, as in HSE06. The band gap in HSE06 is 3.09 eV, and without phonons nothing is absorbed between the two.", "The transition across r²SCAN+rVV10's least direct gap, at a point near k = (0.4, 0, 0.1), is weak: its Kane energy 2|p|²/m is 0.77 eV, as a mean over polarisations. The first transition at that point whose mean Kane energy is 1 eV or more lies 0.04 eV higher. But absorption is strong just above that gap, so the transition across the least direct gap doesn't describe the edge.", "Some polarisation reaches 1 per μm at 3.15 eV, and each has done so by 4.22 eV. But they don't all reach it at once until 5.35 eV.", "Up to 10 eV, the mean ε₂, smoothed by 0.1 eV, has 6 peaks, of which the lowest in energy and the most prominent are 11 at 3.3 eV, 1.2 at 7.0 eV, 2.1 at 7.7 eV and 2.0 at 9.1 eV.", "The mean indices, the absorption, its onsets and the efficiency are from n and k averaged over the three principal polarisations, whose permittivities are the eigenvalues of the complex tensor. The electronic permittivity is the mean of those eigenvalues in the static limit, and so needn't be the mean index squared.", "Sunlight (AM1.5G) offers 1.4 mA/cm² above the band gap of 3.09 eV, of which a film 500 nm thick on a mirror, with no reflection at its front, absorbs 1.0 by direct transitions. With only the radiative loss of a perfect absorber with that gap, a film's efficiency would be 2.4%.", "At photon energies where a polarisation has a negative ε₁ and an ε₂ under 0.05, it reflects light and hardly absorbs it, so its k counts as zero in the absorption, the onsets and the efficiency. That holds for a uniform film, and for these smeared lines, which have no far tails. Lines with tails could absorb much of that light, and so could a film of very fine grains, unless all three ε₁ are negative. Counting that k would raise the efficiency from 2.4 to 3.0%.", "The remaining notes are on the crystal's structure and ground state.", "Its volume ends 6% smaller than in the measured structure from which it began. The calculation leaves out thermal and zero-point expansion."]}, "run_times": {"this_property": ["HSE06 single point with band energies (52 atoms, 24 k-points, bands at 5 k-points): 42 s on 32 vCPUs (AMD EPYC).", "r²SCAN+rVV10 single point with independent-particle optics (52 atoms, 36 k-points, 18-point k-mesh for the optics, 205 bands, k·p interpolation between the k-points): 36 s on 16 vCPUs (AMD EPYC).", "r²SCAN+rVV10 single point with independent-particle optics (52 atoms, 36 k-points, 1 k-point for the optics, 68 empty bands): 27 s on 16 vCPUs (AMD EPYC).", "Together these used 39 vCPU-minutes."]}}